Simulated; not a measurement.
{"formula": "Mg3Ag3Zn2", "space_group": "Immm", "property": "electric field gradients and quadrupole couplings", "method": {"name": "r²SCAN", "program": "dft", "known_error": "In our tests on 74 crystals, 83 quadrupole couplings of various elements lay typically 10% from the measured ones, and within 25% four times in five, though small ones can be far off."}, "notes": ["The gradients are for atoms at rest. Vzz is the tensor's principal value of largest size. A coupling is the size of eQVzz/h, for the isotope's tabulated quadrupole moment Q (Stone, IAEA, INDC(NDS)-0833, 2021). A site's number counts its element's sites in the structure's order."], "caution": "Some of these results are doubtful; see the notes after them.", "values": {"sites": {"Mg1": {"Vzz_1e21_V_per_m2": -0.27, "asymmetry": 0.58, "isotope": "25Mg", "quadrupole_coupling_size_MHz": 1.31, "highest_NQR_line_MHz": 0.372}, "Mg2": {"Vzz_1e21_V_per_m2": 0.22, "asymmetry": 0.02, "isotope": "25Mg", "quadrupole_coupling_size_MHz": 1.04, "highest_NQR_line_MHz": 0.312}, "Ag1": {"Vzz_1e21_V_per_m2": 0.56, "asymmetry": 0.07}, "Ag2": {"Vzz_1e21_V_per_m2": -2.24, "asymmetry": 0.45}, "Zn": {"Vzz_1e21_V_per_m2": -1.94, "asymmetry": 0.53, "Vzz_axis": "along c", "isotope": "67Zn", "quadrupole_coupling_size_MHz": 5.72, "highest_NQR_line_MHz": 1.63}}}, "structure": {"cell": {"a": 3.425, "b": 4.445, "c": 17.973}, "sites": [["Mg", "2a", 0, 0, 0], ["Mg", "4j", 0.5, 0, 0.3727], ["Ag", "2c", 0.5, 0.5, 0], ["Ag", "4j", 0.5, 0, 0.1326], ["Zn", "4i", 0, 0, 0.2474]], "relaxed_in": "r²SCAN", "starting_structure": "a calculated one from the Alexandria database"}, "ground_state": {"method": "r²SCAN", "program": "dft", "energy_above_hull_meV_per_atom": 45, "magnetic_order": "none"}, "notes_on_the_results": {"notes": ["At Mg1, Mg2, Ag1 and Ag2, a coarser mesh of k-points may change the gradient by up to a quarter, or by 0.04 × 10²¹ V/m² where it is small.", "The remaining notes are on the crystal's structure and ground state.", "The crystal's relaxation moved far from the starting structure."]}, "run_times": {"this_property": ["r²SCAN single point with electric field gradients, 2 runs (8 atoms): 15 s (1,620 k-points) and 16 s (3,125 k-points) on 16 vCPUs (AMD EPYC)."]}}